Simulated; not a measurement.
{"formula": "KTl2AsCl6", "space_group": "R-3", "property": "orbital make-up of the electronic states", "method": {"name": "r²SCAN+rVV10, with Löwdin's projections of the states", "program": "our DFT code", "known_error": "In our tests on 61 crystals, our DFT code and VASP agreed within 0.05 eV on a centre and 1 point on a share nine times in ten, but another choice of orbitals often changes a share by 10 to 60% of itself, and typically moves a centre by 0.1 eV, or by 0.3 for an early metal's d and 0.7 for a metal's p."}, "notes": ["Our DFT code projects the states on free atoms' orbitals, made orthogonal by Löwdin's method, and our own script averages over energy, so counts and shares are approximate.", "A shell's centre is the mean energy of the middle 80% of its filled states, over all its element's atoms, and its marks are the means around their 10% and 90% points. Its count includes its share of the bonds, so a formally empty shell has one too.", "Energies are from the valence-band top, and states are counted down to −17 eV. A shell may have gaps between its marks, so its centre is a mean and needn't be a level. Weight in a distant band can pull a mark far out, and the centre too.", "The shares of the highest filled and the lowest empty state are means over any states that are degenerate with them. Those within 0.3 eV can differ, since a flatter band nearby can outweigh that state.", "The rest of the states lies in shells that aren't named, such as most elements' outer s, or in no orbital, as between the atoms. Most metals' empty p shells aren't projected on, so their neighbours' counts and shares take in part of that weight.", "These states are calculated without spin–orbit coupling, which would split Tl 6p.", "The remaining notes are on the crystal's structure and ground state.", "Without spin–orbit coupling, the gap in r²SCAN+rVV10 of a halide of Tl or Pb is typically about 10% too narrow."], "values": {"filled_shells": {"K 3p": {"electrons_per_atom": 6.0, "centre_eV": -12.07, "lower_mark_eV": -12.1, "upper_mark_eV": -12.0}, "Tl 6s": {"electrons_per_atom": 2.0, "centre_eV": -3.18, "lower_mark_eV": -4.6, "upper_mark_eV": -0.7}, "Tl 6p": {"electrons_per_atom": 0.7, "centre_eV": null, "lower_mark_eV": null, "upper_mark_eV": -1.4}, "As 4s": {"electrons_per_atom": 2.0, "centre_eV": -8.91, "lower_mark_eV": -15.1, "upper_mark_eV": -0.2}, "As 4p": {"electrons_per_atom": 2.2, "centre_eV": null, "lower_mark_eV": null, "upper_mark_eV": -3.8}, "Cl 3p": {"electrons_per_atom": 5.4, "centre_eV": -1.99, "lower_mark_eV": -4.2, "upper_mark_eV": -0.8}}, "shares_within_0.3_eV_of_the_valence_band_top_percent": {"Cl 3p": 77, "As 4s": 19, "Tl 6s": 2, "Tl 6p": 1, "the rest": 2}, "shares_within_0.3_eV_of_the_conduction_band_bottom_percent": {"As 4p": 49, "Cl 3p": 23, "Tl 6p": 13, "the rest": 15}, "shares_of_the_highest_filled_state_percent": {"Cl 3p": 75, "As 4s": 20, "Tl 6s": 2, "Tl 6p": 1, "the rest": 1}, "shares_of_the_lowest_empty_state_percent": {"As 4p": 47, "Cl 3p": 19, "Tl 6p": 11, "the rest": 23}}, "structure": {"cell": {"a": 7.826, "c": 16.632}, "sites": [["K", "3a", 0, 0, 0], ["Tl", "6c", 0, 0, 0.2616], ["As", "3b", 0, 0, 0.5], ["Cl", "18f", 0.0476, 0.2807, 0.5868]], "relaxed_in": "r²SCAN+rVV10", "starting_structure": "a calculated one from the Alexandria database"}, "ground_state": {"method": "r²SCAN+rVV10", "program": "our DFT code", "energy_above_hull_meV_per_atom": 39, "magnetic_order": "none"}, "notes_on_the_results": {"notes": ["Part of Tl 6p lies far down, among the s bands, which pull its lower mark down to −14.8 eV, and can pull its centre too, which comes out at −4.66 eV, so neither is given as a value.", "Part of As 4p lies far down, among the s bands, which pull its lower mark down to −14.4 eV, and can pull its centre too, which comes out at −5.30 eV, so neither is given as a value.", "The highest energy at which K 3p holds most of the states is −12.02 eV, and the next band begins 2.10 eV above that."]}, "run_times": {"this_property": ["Our DFT code, r²SCAN+rVV10 single point with density of states (10 atoms, 4×4×4 k-mesh, 9×9×9 k-mesh for the density of states): 26 s on 16 vCPUs (Intel Xeon)."]}}